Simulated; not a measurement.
{"material": "amorphous Al₅₅Y₄₀Zr₅ oxide", "nominal_atomic_percent": {"Al": 21.78, "O": 60.4, "Y": 15.84, "Zr": 1.98}, "how_its_cells_were_made": "The learned potential PET-MAD-S 1.6 cooled 6 melts of about 101 atoms (starting temperature 3400 to 3900 K) at 74 to 85 K/ps, with its pressure corrected to DFT's, to 45% of their starting temperature, and then to 300 K in a few ps. VASP, in r²SCAN+rVV10 without spin, then relaxed each glass's atoms and volume at 0 K. Springs kept the hot anions from pairing. So fast a quench leaves more disorder than a real glass has, and the composition may really crystallise or unmix.", "cell": "Number 1 of 6. One cell's values scatter about the glass's.", "atoms_in_the_cell": {"Al": 22, "O": 61, "Y": 16, "Zr": 2}, "structure": {"method": "A learned potential's quench, last relaxed in r²SCAN+rVV10 by our DFT code.", "cubic_cell_side_angstrom": 10.652, "positions_angstrom": {"Al": [[1.04, 10.07, 7.43], [0.74, 3.58, 0.93], [3.5, 7.81, 8.0], [8.8, 8.55, 3.45], [7.48, 8.06, 1.14], [2.21, 8.57, 10.31], [8.79, 0.9, 8.26], [4.86, 7.44, 0.49], [0.95, 8.25, 5.17], [7.5, 0.14, 5.0], [9.04, 8.46, 6.6], [6.35, 1.81, 6.8], [5.3, 1.22, 4.07], [2.35, 1.9, 3.38], [0.6, 6.88, 7.77], [3.39, 7.57, 3.49], [5.46, 4.88, 7.54], [5.89, 5.1, 10.35], [8.42, 3.13, 10.42], [4.77, 2.11, 9.37], [5.84, 2.34, 1.56], [0.91, 6.39, 1.95]], "O": [[4.86, 3.88, 9.19], [7.51, 8.41, 7.58], [2.02, 4.02, 7.37], [10.65, 0.34, 0.75], [4.14, 7.61, 5.04], [10.49, 8.19, 3.71], [7.7, 7.35, 2.83], [1.53, 5.15, 0.84], [3.81, 6.1, 7.6], [8.84, 2.52, 8.88], [10.14, 3.32, 5.81], [6.38, 6.58, 0.81], [4.61, 5.29, 3.91], [10.56, 9.45, 6.05], [4.39, 3.9, 6.3], [1.14, 3.13, 9.91], [3.94, 8.34, 9.79], [4.58, 1.56, 0.41], [6.26, 0.82, 2.49], [10.14, 5.64, 2.64], [4.83, 8.86, 7.32], [2.24, 8.88, 4.06], [3.63, 0.61, 3.5], [6.17, 5.99, 8.79], [7.81, 4.52, 3.89], [8.9, 6.73, 6.17], [8.63, 7.48, 10.56], [2.38, 3.06, 4.7], [8.32, 10.39, 9.45], [2.2, 8.7, 6.93], [10.49, 0.82, 7.75], [0.88, 0.96, 3.5], [2.6, 9.98, 0.88], [7.34, 2.09, 0.62], [8.73, 9.37, 1.82], [6.72, 1.91, 4.95], [5.77, 4.09, 1.21], [4.11, 5.82, 0.19], [3.22, 1.69, 8.62], [7.81, 4.73, 10.29], [1.91, 7.14, 9.0], [5.96, 1.18, 8.47], [7.86, 0.64, 6.75], [2.25, 6.27, 3.17], [8.13, 9.03, 5.05], [1.92, 0.61, 6.3], [4.66, 1.28, 6.06], [6.12, 9.03, 0.43], [0.99, 6.62, 5.98], [10.38, 5.48, 8.4], [4.97, 2.82, 3.22], [2.1, 2.72, 1.8], [10.07, 8.15, 8.13], [1.38, 9.8, 9.23], [6.68, 3.53, 6.99], [8.86, 0.57, 3.97], [4.21, 8.05, 2.04], [6.16, 5.75, 6.06], [1.0, 7.91, 0.92], [5.83, 10.1, 4.7], [9.66, 3.21, 1.09]], "Y": [[2.65, 4.99, 9.36], [1.92, 1.09, 10.34], [8.3, 6.4, 8.64], [10.62, 3.41, 7.94], [9.7, 5.24, 4.85], [9.91, 9.18, 10.2], [4.65, 10.23, 1.67], [3.04, 5.44, 5.56], [8.76, 0.97, 1.85], [8.04, 5.32, 1.88], [6.24, 7.82, 5.75], [0.95, 9.75, 2.4], [3.74, 4.55, 2.14], [3.69, 9.88, 5.61], [6.26, 9.64, 8.87], [10.45, 1.21, 5.33]], "Zr": [[6.09, 4.09, 4.84], [3.02, 2.39, 6.61]]}}, "density": {"method": "The volume that VASP's r²SCAN+rVV10 gave after the learned potential's quench.", "known_error": "It was 4% from the measured density (root mean square) in 45 oxide glasses and dense films.", "g_per_cm3": 4.36}, "thermal_conductivity": {"method": "Calculated by the harmonic theory of Allen and Feldman, in r²SCAN+rVV10 without spin, by our plane-wave PAW DFT code. That relaxed the cell's atoms again at its volume, to 0.003 eV/Å, and found its force constants by perturbation theory, at 500 eV and Γ. They were interpolated to 4×4×4 wavevectors, with the long-ranged forces of the Born charges. A mode's diffusivity sums its couplings to the others by the heat flux, and we gave that sum's delta function a Gaussian's standard deviation of 1.3 meV, which is four spacings of the lower half of the modes. The modes have Bose–Einstein statistics, and the structure is frozen at every temperature. Anharmonicity, the long free paths of sound waves, any electrons' heat and a film's interfaces are left out.", "known_error": "It usually reads low, and it failed its check on films. For about 55 bulk oxide glasses at room temperature, it gave a median 0.8 of the measured value, and 0.65 to 1.1 for eight in ten. About a quarter of those were measured as diffusivities, which we multiplied by our own heat capacities. For 19 oxide and nitride films the median was 0.8 too, but that range was 0.5 to 1.6, and it predicted the changes between one laboratory's films no better than assuming none. In–Zn and In–Ga–Zn oxides read 0.45 to 0.75, and no oxide of Hf or Zr could be checked. Other temperatures are nearly unchecked, and the cold values can be much lower still, as Si₃N₄'s was at 100 K.", "at_300_k_w_per_m_k": 1.03, "along_x_y_and_z_at_300_k_w_per_m_k": [1.03, 0.969, 1.09], "by_temperature_w_per_m_k": {"100 K": 0.439, "150 K": 0.655, "200 K": 0.822, "250 K": 0.944, "300 K": 1.03, "400 K": 1.14, "500 K": 1.21, "600 K": 1.25}}, "dielectric_response": {"method": "Perturbation theory in r²SCAN+rVV10 by our DFT code, on a shifted 2×2×2 mesh, with the ions' part from the harmonic modes at Γ. One soft mode can dominate that part in a cell.", "known_error": "These weren't themselves checked against measurements. In 356 oxide cells both constants were a median 2% above those of a method in VASP, whose static constant erred by about 25% against measured oxides. That one was 1.6 to 1.8 times too high for five of nine films with much La or Zr, and only 0.4 to 0.6 of the four highest measured constants, those of Nb₂O₅, SrTa₂O₆, LaLuO₃ and a bismuth borate.", "electronic_dielectric_constant": 3.45, "static_dielectric_constant": 13.5, "mean_born_charges_e": {"Al": 2.81, "O": -2.14, "Y": 3.69, "Zr": 4.75}}, "run_times": ["r²SCAN+rVV10 relaxation, perturbation theory with a field and Allen–Feldman sums in our DFT code (101 atoms): 477 s on 16 vCPUs (AMD EPYC)."]}